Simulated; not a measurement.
{"formula": "Cs2RbMnO4", "space_group": "Imm2", "property": "effective masses", "method": {"name": "r²SCAN+U without spin–orbit coupling or phonons, as the bare bands' conductivity masses, averaged over each edge's carriers at 300 K", "program": "The DFT code and BoltzTraP2 26.3.1"}, "notes": ["A carrier's mass is the harmonic mean over directions.", "The distance to the next band is the least at one k-point, among the states within 0.1 eV of the edge.", "A density-of-states mass is that of one band with both spins which would hold as many carriers.", "The moments are held in their order, which a real crystal may have lost at 300 K. Another order, even of nearly the same energy, can halve or double a heavy mass.", "These masses can depend strongly on the U, and with the same U two codes differed by a quarter in one of our tests. Real carriers in such a crystal may hop as small polarons, which are left out.", "Coordinates of k are in the reciprocal axes of the conventional cell.", "The remaining notes are on the crystal's structure and ground state.", "In our tests on oxides, the gap in r²SCAN with a U missed measured ones by 0.5 eV on average, and was about as often too wide as too narrow.", "r²SCAN+U can choose the wrong magnetic order, or give one to a crystal that really has none."], "caution": "Some of these results are doubtful; see the notes after them.", "structure": {"cell": {"a": 6.342, "b": 8.558, "c": 6.704}, "sites": [["Cs", "4d", 0, 0.242, 0], ["Rb", "2a", 0, 0, 0.5092], ["Mn", "2b", 0, 0.5, 0.4442], ["O", "4c", 0.2843, 0, 0.7945], ["O", "4d", 0, 0.3349, 0.5838]], "relaxed_in": "r²SCAN+U (U = 1.7 eV on Mn)", "starting_structure": "a calculated one from the Open Quantum Materials Database"}, "values": {"electron_mass_mₑ": 6.9, "electron_masses_by_direction_mₑ": {"along b": 4.0, "along a": 9.6, "along c": 13}, "electron_density_of_states_mass_mₑ": 8.8, "effective_density_of_conduction_states_at_300_K_per_cm3": 6.6e+20, "conduction_bottom_at": "near k = (0, 0.72, 0)", "distance_to_the_next_conduction_band_of_its_spin_eV": 0.06, "distance_to_the_conduction_bottom_of_the_other_spin_eV": 0.38, "hole_mass_mₑ": 9.8, "hole_masses_by_direction_mₑ": {"along a": 5.1, "along c": 16, "along b": 22}, "hole_density_of_states_mass_mₑ": 8.6, "effective_density_of_valence_states_at_300_K_per_cm3": 6.3e+20, "valence_top_at": "zone-boundary point k = (0, 1, 0)", "distance_to_the_next_valence_band_of_its_spin_eV": 0.01, "distance_to_the_valence_top_of_the_other_spin_eV": 1.21}, "ground_state": {"method": "r²SCAN+U", "program": "dft", "energy_above_hull_meV_per_atom": 38, "magnetic_order": "ferromagnetic", "kind_of_order_is_decided_in_this_method": false}, "notes_on_the_results": {"notes": ["The valence band comes within 0.02 eV of its top at a point near k = (0, 0.72, 0) too.", "HSE06 puts the conduction bottom at zone-boundary point k = (0.5, 0.5, 0), so the electrons' masses may differ from these.", "The remaining notes are on the crystal's structure and ground state.", "The magnetic order is undecided, since the lowest states are too close to rank with confidence.", "The gap depends on the order: in r²SCAN+U and on the same k-points, another state, with opposed spins and no net moment, has a gap that is 0.12 eV wider."], "on_the_method": {"known_error": "We have no test on magnets or on bands as narrow as its electrons' and holes', whose masses depend strongly on the functional and the U, and whose real carriers often hop as small polarons."}}, "run_times": {"this_property": ["r²SCAN+U single point with band energies, 4 runs (8 atoms, 192 k-points, spin-polarised): from 20 s (bands at 58 k-points) to 65 s (bands at 320 k-points) on 16 vCPUs (Intel Xeon), summing to 2.8 min.", "r²SCAN+U single point with band energies, 2 runs (8 atoms, 192 k-points, spin-polarised): 34 s (bands at 1 k-point) and 39 s (bands at 9 k-points) on 4 vCPUs (Intel Xeon).", "BoltzTraP2, band interpolation and Boltzmann transport (8 atoms, 6 bands, 323 irreducible k-points): 7 s on 4 vCPUs (AMD EPYC).", "Together these used 51 vCPU-minutes."]}}